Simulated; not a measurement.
{"material": "Re(0001) on NbC(001) (rock salt structure)", "family": "metal films on conducting carbides and nitrides", "design": {"metal": "Re(0001)", "substrate": "NbC(001)"}, "interface": "Re(0001) on NbC(001) (rock salt structure)", "metal_structure": "hcp", "model": "A clean film on a clean face, at 0 K. It is strained to a common cell with at least six of its atoms to a layer, and never to a smaller one or a multiple of that, even where the two lattices match, so it usually meets the face at many different sites. The work of adhesion is the work to part them, or twice the metal's surface energy if that is less. The contact angle follows from it by the Young–Dupré equation.", "method": "r²SCAN+rVV10 with PAW at 450 eV, in the DFT code. The learned potential PET-MAD searched for the face's reconstruction and the film's placing, and DFT relaxed the lowest that it found, with the ceramic's lower half held and the film's outer layers rigid. There is no dipole correction. Each material's crystal and surface energy, and an insulator's band edges, were calculated once beforehand, and aren't among this design's timed runs.", "check_against_measurements": {"summary": "The work of adhesion was compared with published wetting, mostly read at second hand (Samsonov 1980, Xiao 1996, Nicholas 1998, Frage 2002, and others). Nearly all is of liquid drops, whose works were divided by 0.78, the median ratio of the liquids' measured tensions to the calculated surface energies. Only six pairs on these crystals were scored, too few for a verdict. Changes between Ag, Cu, Co and Ni on TiN were 0.89 J/m² off, against 1.68 for predicting none. The one change of substrate was 2.7 J/m² off, against a single doubtful angle for Co on ZrN, so the least change is supported only for a change of metal. On TiN and TiC, Ag, Cu, Co and Sn came out 0.5 to 1.2 J/m² too high. Pairs that reacted in the laboratory or were disputed were left out, though some are allowed here, such as Co on TiC. The angle was not scored, and the height is unchecked. Those six are all on the rock salt structure. Two that were found later, Cu on Mo₂C and Ag on Ti₂SnC, were missed by 0.1 and 0.2 J/m². The second was calculated to wet fully, so its value is just twice silver's surface energy. The other structures are unchecked, as are films of Sb, Bi and compounds.", "properties": {"work of adhesion": {"bar": "missed, with an error in a change of 1.30 J/m² where at most 0.45 was allowed, on 4 independent changes where 8 were needed", "least_change_taken_as_resolved": "1.5 J/m²"}}}, "work_of_adhesion_J_per_m2": 3.69, "work_to_part_J_per_m2": 3.69, "work_to_part_before_sides_relax_J_per_m2": 5.14, "work_to_part_by_PET_MAD_J_per_m2": 3.21, "given_back_as_sides_relax_J_per_m2": {"film": 0.48, "ceramic": 0.97}, "contact_angle_degrees": 81, "metal_surface_energy_J_per_m2": 3.21, "ceramic_surface_energy_mean_of_both_faces_J_per_m2": 1.97, "first_layer_above_highest_ceramic_atom_angstrom": 1.54, "first_layer_to_nearest_ceramic_atom": {"Re–Nb": {"least_angstrom": 2.6, "mean_angstrom": 2.74, "film_atoms": 15, "film_atoms_near_the_least": 13, "near_means_within_angstrom": 0.35}, "Re–C": {"least_angstrom": 2.11, "mean_angstrom": 2.26, "film_atoms": 15, "film_atoms_near_the_least": 13, "near_means_within_angstrom": 0.35}}, "in_the_top_angstrom_of_a_cell_of_the_bare_face": "1 C and 1 Nb", "area_angstrom2": 100.1, "film_principal_strains": [0.0283, -0.0105], "angle_as_laid_between_film_shortest_in_plane_bond_and_face_shortest_repeat_degrees": 4.4, "k_mesh": [3, 3, 1], "structure_relaxed_by_PET_MAD": {"cell_angstrom": [[3.165, 9.494, 0.0], [-9.494, 3.165, 0.0], [0.0, 0.0, 26.708]], "elements": ["Nb", "Nb", "Nb", "Nb", "Nb", "Nb", "Nb", "Nb", "Nb", "Nb", "C", "C", "C", "C", "C", "C", "C", "C", "C", "C", "Nb", "Nb", "Nb", "Nb", "Nb", "Nb", "Nb", "Nb", "Nb", "Nb", "C", "C", "C", "C", "C", "C", "C", "C", "C", "C", "Nb", "Nb", "Nb", "Nb", "Nb", "Nb", "Nb", "Nb", "Nb", "Nb", "C", "C", "C", "C", "C", "C", "C", "C", "C", "C", "Nb", "Nb", "Nb", "Nb", "Nb", "Nb", "Nb", "Nb", "Nb", "Nb", "C", "C", "C", "C", "C", "C", "C", "C", "C", "C", "Re", "Re", "Re", "Re", "Re", "Re", "Re", "Re", "Re", "Re", "Re", "Re", "Re", "Re", "Re", "Re", "Re", "Re", "Re", "Re", "Re", "Re", "Re", "Re", "Re", "Re", "Re", "Re", "Re", "Re", "Re", "Re", "Re", "Re", "Re", "Re", "Re", "Re", "Re", "Re", "Re", "Re", "Re", "Re", "Re", "Re", "Re", "Re", "Re", "Re", "Re", "Re", "Re", "Re", "Re", "Re", "Re", "Re", "Re", "Re"], "positions_angstrom": [[-4.747, 4.746, 5.676], [-4.747, 7.911, 5.676], [-4.747, 11.076, 5.676], [-1.583, 4.746, 5.676], [-1.583, 7.911, 5.676], [-1.583, 11.076, 5.676], [-7.912, 4.746, 5.676], [1.582, 4.746, 5.676], [1.582, 7.911, 5.676], [-1.583, 1.582, 5.676], [-6.33, 6.328, 5.5], [-6.33, 9.492, 5.5], [3.164, 9.492, 5.5], [-3.165, 6.328, 5.5], [-3.165, 9.492, 5.5], [-6.33, 3.163, 5.5], [-0.001, 3.163, 5.5], [-0.001, 6.328, 5.5], [-0.001, 9.492, 5.5], [-3.165, 3.163, 5.5], [-6.329, 3.164, 7.774], [-6.329, 6.329, 7.774], [-6.329, 9.494, 7.774], [-3.164, 3.164, 7.774], [-3.164, 6.329, 7.774], [-3.164, 9.494, 7.774], [0.0, 0.0, 7.774], [-0.0, 3.164, 7.774], [-0.0, 6.329, 7.774], [-0.0, 9.494, 7.774], [-4.747, 4.747, 7.774], [-4.747, 7.911, 7.774], [-4.747, 11.076, 7.774], [-1.582, 4.747, 7.774], [-1.582, 7.911, 7.774], [-4.747, 1.582, 7.774], [-7.911, 4.747, 7.774], [1.582, 4.747, 7.774], [1.582, 7.911, 7.774], [-1.582, 1.582, 7.774], [-4.751, 4.73, 9.926], [-4.751, 7.93, 9.99], [-4.728, 11.1, 9.91], [-1.609, 4.72, 9.931], [-1.583, 7.907, 9.985], [-4.751, 1.601, 9.91], [-7.912, 4.723, 10.078], [1.575, 4.735, 9.996], [1.603, 7.922, 10.002], [-1.584, 1.597, 10.06], [-6.323, 6.318, 10.026], [-6.32, 9.506, 10.001], [0.002, -0.005, 10.064], [-3.172, 6.313, 9.969], [-3.163, 9.512, 9.969], [-6.329, 3.162, 10.015], [0.001, 3.16, 10.027], [-0.009, 6.31, 9.999], [-0.008, 9.5, 10.008], [-3.172, 3.156, 10.013], [-6.269, 3.192, 12.189], [-6.342, 6.408, 12.207], [-6.308, 9.52, 12.207], [-3.212, 3.169, 12.192], [-3.182, 6.388, 12.117], [-3.132, 9.446, 12.124], [-9.517, 3.097, 12.272], [-0.006, 3.216, 12.212], [-0.007, 6.292, 12.192], [-0.016, 9.422, 12.173], [-4.744, 4.783, 12.922], [-4.714, 7.945, 12.24], [-4.594, 11.148, 12.999], [-1.665, 4.682, 12.89], [-1.608, 7.88, 12.235], [-1.56, 11.035, 12.993], [-7.915, 4.743, 12.592], [-7.84, 7.952, 12.273], [1.504, 7.873, 12.235], [-1.581, 1.56, 12.612], [-1.693, 7.849, 14.338], [-3.05, 10.397, 14.559], [-5.764, 10.532, 14.685], [-8.378, 10.861, 14.34], [-1.547, 12.664, 14.528], [-4.42, 12.858, 14.486], [-7.14, 13.181, 14.751], [-0.34, 10.218, 14.715], [-0.005, 14.854, 14.519], [-2.685, 15.077, 14.707], [-5.377, 15.29, 14.638], [1.364, 12.435, 14.445], [-1.392, 17.512, 14.346], [-4.169, 17.681, 14.428], [-6.822, 17.908, 14.667], [-0.321, 8.491, 16.684], [-1.622, 11.056, 16.8], [-4.345, 11.254, 16.784], [-7.095, 11.467, 16.778], [-0.098, 13.357, 16.727], [-2.874, 13.539, 16.768], [-5.592, 13.78, 16.794], [-8.362, 14.051, 16.827], [1.366, 15.726, 16.706], [-1.347, 15.919, 16.716], [-4.106, 16.137, 16.77], [-6.839, 16.316, 16.759], [-3.062, 8.71, 16.634], [-5.794, 8.886, 16.705], [-5.357, 18.666, 16.724], [-1.74, 7.81, 18.983], [-3.006, 10.342, 18.983], [-5.749, 10.552, 18.983], [-8.491, 10.764, 18.983], [-1.529, 12.662, 18.983], [-4.272, 12.873, 18.983], [-7.014, 13.084, 18.983], [-0.263, 10.131, 18.983], [-0.052, 14.983, 18.983], [-2.795, 15.194, 18.983], [-5.538, 15.405, 18.983], [1.213, 12.451, 18.983], [-1.318, 17.514, 18.983], [-4.061, 17.725, 18.983], [-6.803, 17.936, 18.983], [-0.334, 8.513, 21.208], [-1.6, 11.045, 21.208], [-4.342, 11.256, 21.208], [-7.085, 11.467, 21.208], [-0.123, 13.365, 21.208], [-2.865, 13.576, 21.208], [-5.608, 13.787, 21.208], [-8.351, 13.998, 21.208], [1.354, 15.686, 21.208], [-1.389, 15.897, 21.208], [-4.131, 16.108, 21.208], [-6.874, 16.319, 21.208], [-3.076, 8.724, 21.208], [-5.819, 8.935, 21.208], [-5.397, 18.64, 21.208]]}, "structure_relaxed_by_DFT": {"cell_angstrom": [[3.165, 9.494, 0.0], [-9.494, 3.165, 0.0], [0.0, 0.0, 26.708]], "elements": ["Nb", "Nb", "Nb", "Nb", "Nb", "Nb", "Nb", "Nb", "Nb", "Nb", "C", "C", "C", "C", "C", "C", "C", "C", "C", "C", "Nb", "Nb", "Nb", "Nb", "Nb", "Nb", "Nb", "Nb", "Nb", "Nb", "C", "C", "C", "C", "C", "C", "C", "C", "C", "C", "Nb", "Nb", "Nb", "Nb", "Nb", "Nb", "Nb", "Nb", "Nb", "Nb", "C", "C", "C", "C", "C", "C", "C", "C", "C", "C", "Nb", "Nb", "Nb", "Nb", "Nb", "Nb", "Nb", "Nb", "Nb", "Nb", "C", "C", "C", "C", "C", "C", "C", "C", "C", "C", "Re", "Re", "Re", "Re", "Re", "Re", "Re", "Re", "Re", "Re", "Re", "Re", "Re", "Re", "Re", "Re", "Re", "Re", "Re", "Re", "Re", "Re", "Re", "Re", "Re", "Re", "Re", "Re", "Re", "Re", "Re", "Re", "Re", "Re", "Re", "Re", "Re", "Re", "Re", "Re", "Re", "Re", "Re", "Re", "Re", "Re", "Re", "Re", "Re", "Re", "Re", "Re", "Re", "Re", "Re", "Re", "Re", "Re", "Re", "Re"], "positions_angstrom": [[-4.747, 4.746, 5.676], [-4.747, 7.911, 5.676], [-4.747, 11.076, 5.676], [-1.583, 4.746, 5.676], [-1.583, 7.911, 5.676], [-1.583, 11.076, 5.676], [-7.912, 4.746, 5.676], [1.582, 4.746, 5.676], [1.582, 7.911, 5.676], [-1.583, 1.582, 5.676], [-6.33, 6.328, 5.5], [-6.33, 9.492, 5.5], [3.164, 9.492, 5.5], [-3.165, 6.328, 5.5], [-3.165, 9.492, 5.5], [-6.33, 3.163, 5.5], [-0.001, 3.163, 5.5], [-0.001, 6.328, 5.5], [-0.001, 9.492, 5.5], [-3.165, 3.163, 5.5], [-6.329, 3.164, 7.774], [-6.329, 6.329, 7.774], [-6.329, 9.494, 7.774], [-3.164, 3.164, 7.774], [-3.164, 6.329, 7.774], [-3.164, 9.494, 7.774], [0.0, 0.0, 7.774], [0.0, 3.164, 7.774], [0.0, 6.329, 7.774], [0.0, 9.494, 7.774], [-4.747, 4.747, 7.774], [-4.747, 7.911, 7.774], [-4.747, 11.076, 7.774], [-1.582, 4.747, 7.774], [-1.582, 7.911, 7.774], [-4.747, 1.582, 7.774], [-7.911, 4.747, 7.774], [1.582, 4.747, 7.774], [1.582, 7.911, 7.774], [-1.582, 1.582, 7.774], [-4.739, 4.737, 9.925], [-4.758, 7.929, 9.975], [-4.73, 11.094, 9.897], [-1.593, 4.736, 9.917], [-1.566, 7.905, 9.974], [-4.75, 1.594, 9.899], [-7.911, 4.728, 10.02], [1.573, 4.755, 9.982], [1.601, 7.905, 9.999], [-1.577, 1.6, 10.022], [-6.325, 6.326, 10.034], [-6.32, 9.506, 10.014], [-0.004, 0.007, 10.062], [-3.172, 6.329, 9.986], [-3.153, 9.505, 9.978], [-6.332, 3.174, 10.023], [0.015, 3.16, 10.032], [-0.006, 6.324, 10.009], [0.003, 9.503, 10.031], [-3.162, 3.161, 10.02], [-6.269, 3.161, 12.172], [-6.336, 6.407, 12.193], [-6.314, 9.51, 12.182], [-3.206, 3.175, 12.161], [-3.182, 6.405, 12.124], [-3.138, 9.444, 12.117], [-9.488, 3.124, 12.238], [0.004, 3.206, 12.189], [-0.02, 6.319, 12.18], [0.014, 9.426, 12.186], [-4.757, 4.765, 12.883], [-4.704, 7.948, 12.196], [-4.623, 11.138, 12.981], [-1.642, 4.675, 12.856], [-1.615, 7.902, 12.186], [-1.554, 11.041, 12.985], [-7.908, 4.751, 12.508], [-7.832, 7.954, 12.248], [1.507, 7.876, 12.226], [-1.566, 1.586, 12.527], [-1.719, 7.856, 14.294], [-3.075, 10.405, 14.565], [-5.779, 10.545, 14.679], [-8.408, 10.85, 14.341], [-1.545, 12.657, 14.514], [-4.436, 12.876, 14.443], [-7.155, 13.177, 14.708], [-0.377, 10.208, 14.723], [-0.028, 14.85, 14.503], [-2.698, 15.082, 14.696], [-5.409, 15.285, 14.648], [1.344, 12.417, 14.42], [-1.386, 17.513, 14.314], [-4.165, 17.659, 14.424], [-6.856, 17.917, 14.657], [-0.337, 8.504, 16.66], [-1.62, 11.071, 16.748], [-4.357, 11.274, 16.719], [-7.118, 11.483, 16.723], [-0.098, 13.371, 16.687], [-2.881, 13.562, 16.722], [-5.599, 13.796, 16.756], [-8.35, 14.053, 16.763], [1.37, 15.741, 16.652], [-1.347, 15.935, 16.66], [-4.109, 16.157, 16.72], [-6.845, 16.328, 16.721], [-3.074, 8.73, 16.602], [-5.784, 8.905, 16.666], [-5.347, 18.663, 16.656], [-1.763, 7.811, 18.948], [-3.029, 10.342, 18.948], [-5.771, 10.553, 18.948], [-8.514, 10.764, 18.948], [-1.552, 12.663, 18.948], [-4.295, 12.874, 18.948], [-7.037, 13.085, 18.948], [-0.286, 10.132, 18.948], [-0.075, 14.984, 18.948], [-2.818, 15.195, 18.948], [-5.56, 15.406, 18.948], [1.191, 12.452, 18.948], [-1.341, 17.515, 18.948], [-4.084, 17.726, 18.948], [-6.826, 17.937, 18.948], [-0.357, 8.514, 21.173], [-1.622, 11.046, 21.173], [-4.365, 11.257, 21.173], [-7.108, 11.468, 21.173], [-0.146, 13.366, 21.173], [-2.888, 13.577, 21.173], [-5.631, 13.788, 21.173], [-8.373, 13.999, 21.173], [1.331, 15.687, 21.173], [-1.412, 15.898, 21.173], [-4.154, 16.109, 21.173], [-6.897, 16.32, 21.173], [-3.099, 8.725, 21.173], [-5.842, 8.936, 21.173], [-5.42, 18.64, 21.173]]}, "notes_on_the_results": {"warnings": ["The ceramic's top, from which the height is taken, is at its highest C, and 0.71 Å above the bare face's. Of the atoms in its outer 1 Å, 6 of 10 C have risen by 0.23 to 0.71 Å and 1 of 10 Nb has risen by 0.13 Å. The rest have kept their heights within 0.1 Å."]}, "run_times": ["search of a film's placings with PET-MAD (140 atoms): 97 s on 16 vCPUs (Intel Xeon).", "r²SCAN+rVV10 relaxation of a slab, 5 runs (60 to 140 atoms): 73 to 880 s each on 16 vCPUs (AMD EPYC, Intel Xeon)."]}